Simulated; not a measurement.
{"formula": "Pb5(PO4)3Cl", "space_group": "P6_3/m", "property": "the electronic and static permittivities, Born charges and optical vibrations at Γ", "method": {"name": "the dielectric response, starting from the crystal as relaxed in revPBE", "program": "our DFT code", "run_in": "revPBE", "as_run": ["Our DFT code calculated the response to a field and the vibrations at Γ by perturbation theory in revPBE, for the relaxed crystal."], "by_quantity": ["birefringence: revPBE, of the electrons alone, at long wavelengths; in size", "refractive index: revPBE, of the electrons alone, at long wavelengths"], "in_general": "Perturbation theory gives the electronic permittivity and, except in most magnets, the Born charges. Where it can't take the ground state's functional, another stands in. Harmonic vibrations give the ions' part. Against measurements, r²SCAN's electronic permittivity was typically 5% off (HSE06's 2%), at worst 31% high or 66% low, and the top frequency 3%. Across 120 crystals, r²SCAN's static permittivity was typically 4% off below 20, and 21% above. Our DFT code gives the electrons' response and force constants. A repeat uses VASP. Our own scripts take slopes where runs give only forces or Berry phases, impose symmetry and sum rules, find the modes, and apply Gonze and Lee's formulas."}, "notes": ["Our DFT code calculated the response to a field and the vibrations at Γ by perturbation theory in revPBE, for the relaxed crystal."], "caution": "Some of these results are doubtful; see the notes after them.", "structure": {"cell": {"a": 10.379, "c": 7.478}, "sites": [["Pb", "4f", "1/3", "2/3", 0.0063], ["Pb", "6h", 0.2669, 0.0305, 0.25], ["P", "6h", 0.4152, 0.3816, 0.25], ["O", "6h", 0.1358, 0.6425, 0.25], ["O", "6h", 0.5326, 0.1249, 0.25], ["O", "12i", 0.0862, 0.3632, 0.5817], ["Cl", "2b", 0, 0, 0]], "relaxed_in": "revPBE", "starting_structure": "a measured one from the Crystallography Open Database"}, "values": {"electronic_permittivity": 4.12, "static_permittivity": null, "refractive_index": 2.029, "birefringence": 0.012, "lowest_optical_vibration_at_Γ_in_cm⁻¹": -27, "highest_vibration_at_Γ_without_the_longitudinal_shift_in_cm⁻¹": 1042, "highest_vibration_at_Γ_with_the_longitudinal_shift_in_cm⁻¹": 1042}, "notes_on_the_results": {"notes": ["Electronic permittivity ε∞, with the ions held: 4.13 in the plane of a and b and 4.08 along c, with a mean of 4.12. Well below the gap and above the vibrations, the mean gives a refractive index of 2.029, and the birefringence is 0.012, with the lower index for a field along c.", "Born charges in e, as means over directions, with their range over an element's sites: Pb +3.31 to +3.41, P +3.55, O −2.29 to −2.08, Cl −1.80.", "The static permittivity is too unsure to count as a result. A vibration at Γ is imaginary, at 27i cm⁻¹, so in revPBE the crystal would distort, unless zero-point motion or heat holds it. The ions' response holds only at a minimum. Moving the atoms along the vibration at 27i cm⁻¹ would lower the space group to P6_3. From the electrons and the real vibrations alone, the static permittivity would be 28.2 in the plane of a and b and 46.8 along c, with a mean of 34.4.", "Optical vibrations at Γ, without the longitudinal shift, run from 27i to 1042 cm⁻¹, and number 123. Other imaginary ones lie at 20i cm⁻¹. The lowest one's kinetic energy is 59% Pb, 28% O and 12% P, and the highest one's 55% O and 45% P. With the field that a long polar wave brings, the polar vibrations reach 1032 cm⁻¹ at most, so the highest frequency is still the 1042 of one that isn't polar.", "By site, the lowest vibration's kinetic energy is 48% Pb2, 23% O3, 12% P and 12% Pb1."], "on_the_method": {"caveats": ["The static permittivity is too unsure to count as a result. A vibration at Γ is imaginary, at 27i cm⁻¹, so in revPBE the crystal would distort, unless zero-point motion or heat holds it.", "Other imaginary ones lie at 20i cm⁻¹."]}}, "run_times": {"this_calculation": ["Our DFT code, revPBE DFPT Γ-point phonons, permittivity and Born charges with their ground state (42 atoms, 3×3×3 k-mesh, further k-points of its own for the field's response): 2.0 min on 16 vCPUs (AMD EPYC)."]}}